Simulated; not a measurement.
{"formula": "Au3ZnGa", "space_group": "P2_1/m", "property": "orbital make-up of the electronic states", "method": {"name": "r²SCAN, with Löwdin's projections of the states", "program": "our DFT code", "known_error": "In our tests on 61 crystals, our DFT code and VASP agreed within 0.05 eV on a centre and 1 point on a share nine times in ten, but another choice of orbitals often changes a share by 10 to 60% of itself, and typically moves a centre by 0.1 eV, or by 0.3 for an early metal's d and 0.7 for a metal's p."}, "notes": ["Our DFT code projects the states on free atoms' orbitals, made orthogonal by Löwdin's method, and our own script averages over energy, so counts and shares are approximate.", "A shell's centre is the mean energy of the middle 80% of its filled states, over all its element's atoms, and its marks are the means around their 10% and 90% points. Its count includes its share of the bonds, so a formally empty shell has one too.", "In our tests against measurement (in arXiv:1505.05245 and arXiv:2007.11150), r²SCAN put the d states of Zn and Cd 1.6 to 3.2 eV too high.", "Energies are from the Fermi level, and states are counted down to −12 eV, or −17 for Zn 3d, Ga 4s and Ga 4p. A shell may have gaps between its marks, so its centre is a mean and needn't be a level. Weight in a distant band can pull a mark far out, and the centre too.", "Densities of states are of both spins, and are converged to about 5%, except beside narrow peaks and in dips. Those at the Fermi level are averaged over about 0.1 eV, so beside a steep edge they take in its tail.", "These states are calculated without spin–orbit coupling, which would split Au 5d."], "caution": "Some of these results are doubtful; see the notes after them.", "structure": {"cell": {"a": 5.637, "b": 4.275, "c": 7.338, "beta": 101.28}, "sites": [["Au", "2e", 0.093, 0.25, 0.4019], ["Au", "2e", 0.5698, 0.25, 0.6344], ["Au", "2e", 0.8187, 0.25, 0.0217], ["Zn", "2e", 0.1397, 0.25, 0.7628], ["Ga", "2e", 0.4231, 0.25, 0.1599]], "relaxed_in": "r²SCAN", "starting_structure": "a calculated one from the Alexandria database"}, "values": {"filled_shells": {"Au 5d": {"electrons_per_atom": 9.7, "centre_eV": -4.88, "lower_mark_eV": -6.7, "upper_mark_eV": -3.2}, "Zn 3d": {"electrons_per_atom": 10.0, "centre_eV": -7.71, "lower_mark_eV": -8.0, "upper_mark_eV": -6.5}, "Ga 4s": {"electrons_per_atom": 1.5, "centre_eV": -6.34, "lower_mark_eV": -9.6, "upper_mark_eV": -1.1}, "Ga 4p": {"electrons_per_atom": 2.4, "centre_eV": -4.11, "lower_mark_eV": -7.9, "upper_mark_eV": -0.6}}, "states_at_the_fermi_level_per_eV_per_atom": 0.24, "mean_states_per_eV_per_atom_in_ranges_from_the_fermi_level": {"−1.5 to 0 eV": 0.29, "−0.3 to 0 eV": 0.26, "0 to 0.3 eV": 0.25, "0 to 1.5 eV": 0.28}, "shares_at_the_fermi_level_percent": {"Ga 4p": 30, "Au 5d": 17, "Ga 4s": 9, "the rest": 44}, "states_at_the_fermi_level_per_eV_per_atom_of_its_element": {"Au 5d": 0.069, "Zn 3d": 0.005, "Ga 4s": 0.11, "Ga 4p": 0.36}}, "ground_state": {"method": "r²SCAN", "program": "our DFT code", "energy_above_hull_meV_per_atom": 44, "magnetic_order": "none"}, "notes_on_the_results": {"notes": ["Within 1.5 eV of the Fermi level the density of states, per eV and atom and averaged over about 0.1 eV, is highest (0.32) at +1.15 eV. Within 1.5 eV of the Fermi level it is lowest (0.24) at +0.30 eV.", "The rest of the states lies in shells that aren't named, such as most elements' outer s, or in no orbital, as between the atoms. At the Fermi level it is so large that the named shells are a poor description. Most metals' empty p shells aren't projected on, so their neighbours' counts and shares take in part of that weight."]}, "run_times": {"this_property": ["Our DFT code, r²SCAN single point with density of states (10 atoms, 280 k-points, 1,620-point k-mesh for the density of states): 39 s on 16 vCPUs (AMD EPYC)."]}}